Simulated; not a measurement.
{"formula": "Ca2MgWO6", "space_group": "P2_1/c", "property": "point defect", "of": {"defect": "F on O's site", "site": ["O", "4e", 0.2589, 0.7162, 0.4509]}, "method": {"name": "r²SCAN supercell at one k-point, searched from several starting structures in PBEsol, relaxed in VASP, given its energies by single points in our DFT code, corrected for its size, and set against HSE06's band edges", "program": "VASP 6.6.1 for the supercells' structures, with our DFT code for their energies, our DFT code for the band edges and the permittivity, and pydefect 0.10.1 for the correction", "known_error": "Twenty donors' levels were 0.15 eV from measured ones on average, but the seven deeper than 0.1 eV were 0.4 off and the worst 1.4; formation energies were 0.5 eV off for Schottky and Frenkel pairs, nearly all in halides, and a like calculation of neutral oxygen vacancies was 0.8 eV off. All those tests but the oxygen vacancies' had VASP's energies for the supercells, and not our DFT code's. The cells weren't relaxed again in our DFT code, which would usually change the energies only slightly. A capture's relaxation and emission peak are more sensitive to that."}, "notes": ["Charges from +1 to −1 were calculated, in a supercell of 80 atoms whose images lie 10.8 Å apart. There, at one mean-value k-point, away from Γ, VASP relaxed twelve defect structures with PBEsol, and then, with r²SCAN, the best at each charge that the defect held. A relaxation stops, often at its first step in the second functional, once it is predicted to gain under 4 meV more in the first or 8 meV in the second, and that gain is counted. One that runs out of steps may have up to 50 meV left. The size correction (after Kumagai and Oba) uses a static permittivity of 18 to 21 by axis. Of three sites it is on the one that is lowest at a charge of +1, by 0.02 and 0.08 eV in PBEsol. Its other charges were started only there, and on another site its levels may differ.", "Only the nearest neighbours are listed, so longer bonds may be left out. In such a compound of W, HSE06's gap may be too wide as well as too narrow, and the levels' depths err with it. The edges' error also passes into the formation energies of charged states, and of those with a shallow or localised carrier.", "The remaining notes are on the crystal's structure and ground state.", "In a wide-gap oxide of Ti, V, Nb, Ta, Mo or W, the gap in r²SCAN is typically 0 to 15% below the measured edge of absorption, by our tests."], "caution": "Some of these results are doubtful; see the notes after them.", "values": {"host_band_gap_eV": 4.85, "stable_charges": [1, 0], "further_charges_may_be_stable": true, "transition_levels": [{"charges": "+1/0", "above_valence_band_eV": 3.84, "below_conduction_band_eV": 1.01, "kind": "electron localised at the defect"}], "formation_energy_with_fermi_level_at_valence_band_top_eV": {"+1": -3.1, "0": 0.74}, "formation_energy_with_fermi_level_in_mid_gap_eV": -0.67, "growth_for_these_energies": {"favours_the_defect": "most", "chemical_potentials_from_elements_at_0_K_eV": {"F": -4.62, "O": -3.44}, "in_equilibrium_with": ["elemental W", "solid MgO from the Materials Project", "solid CaWO₄ from the Materials Project", "solid CaF₂ from the Materials Project"]}, "unpaired_electrons": {"+1": 0, "0": 1}, "capture_of_a_carrier": {"charge_before": 0, "captures": "hole", "zero_phonon_line_eV": 3.84, "relaxation_energy_eV": 1.09, "mean_phonon_energy_meV": 78, "huang_rhys_factor": 14.1, "classical_barrier_to_nonradiative_capture_eV": 1.72, "emission_peak_if_radiative_eV": 2.74, "emission_width_at_300_K_eV": 0.72}}, "structure": {"cell": {"a": 5.402, "b": 5.556, "c": 9.396, "beta": 124.95}, "sites": [["Ca", "4e", 0.2362, 0.0509, 0.7478], ["Mg", "2a", 0, 0, 0], ["W", "2d", 0.5, 0, 0.5], ["O", "4e", 0.17, 0.1953, 0.4563], ["O", "4e", 0.2589, 0.7162, 0.4509], ["O", "4e", 0.3483, 0.0276, 0.2595]], "relaxed_in": "r²SCAN", "starting_structure": "a measured one from the Crystallography Open Database"}, "ground_state": {"method": "r²SCAN", "program": "our DFT code", "energy_above_hull_meV_per_atom": 0, "magnetic_order": "none"}, "notes_on_the_results": {"notes": ["Aligned by the mean electrostatic potential, HSE06's valence-band top lies 0.74 eV below r²SCAN's, and its conduction-band bottom 0.39 eV above r²SCAN's, whose gap is 3.72 eV with the supercell's settings. These values leave out spin–orbit coupling, which narrows the ground state's gap by 0.08 eV. Unless it is said below, a deep level stays put while those edges move, so its depth changes by that edge's shift.", "The formation energies and levels are from single points in our DFT code with r²SCAN, at the same k-point, on the structures that VASP relaxed: the perfect cell's and the defect's at a charge of +1, and also as the trapped electron distorts it. The elements' energies are our DFT code's too, as the chemical potentials are. The structures, the spins, the orbitals that decide which states count and the relaxation that follows a capture are VASP's. So are r²SCAN's own gap and band edges above, and the energy by which the perfect crystal traps a carrier, which therefore compares only roughly with the energies here.", "At the level (+1/0) the electron is localised on a single W (one with 1 F and 5 O neighbours). Its energy is taken from the orbital that it fills, in the distorted cell with that orbital empty, since r²SCAN would spread it out, and moves with the conduction-band bottom from r²SCAN to HSE06. It isn't known whether the defect can turn negative, since no starting structure put a second electron into the first one's distortion.", "At a charge of +1, it has 1 Mg at 2.09 Å, 1 W at 2.22 Å and 3 Ca at 2.39 to 2.78 Å, where O had 1 W at 1.93 Å, 1 Mg at 2.09 Å and 3 Ca at 2.36 to 2.73 Å. At a charge of 0 the defect has the localised electron. 70% of its orbital is on one W, with 24% in all on three O nearby. The W's 5 bonds to O, of 1.81 to 1.90 Å, lengthen by between 0.01 and 0.08 Å, and its bond to F, of 2.22 Å, hardly changes.", "At a charge of 0 the defect can capture a hole from the valence-band top, which frees 3.84 eV. The atoms then move, by 1.9 amu^½ Å in mass-weighted distance, and give 1.09 eV to phonons, so the emission peaks at 2.74 eV. Of that relaxation, 0.37 eV is the correction for the cell's size, mostly for the ions' polarisation beyond it. The motion and its forces are only those within the cell. By the forces that set off that motion, the phonons' mean energy is 78 meV, and so the Huang–Rhys factor is 14. That makes the band 0.69 eV wide at half its height in the cold, and 0.72 eV at 300 K. The two states' parabolas cross 1.7 eV up, which is the classical barrier to capture without light. Any error in HSE06's gap passes into these energies. Stiff modes rule the phonons' mean energy, so the Huang–Rhys factor is a lower bound. The hole is taken from its band's edge, though by this method it first traps itself in this crystal, by 0.85 eV, which would lower the zero-phonon line by as much. In our tests in GaN, this method's emission peaks were 0.15 to 0.9 eV too low.", "At a charge of −1 the extra electrons spread widely from each of the search's usual starting structures that settled in PBEsol, whose conduction band lies too low. So four distorted starting structures were relaxed again at a k-point where that band lies 0.06 eV higher. None gave a settled structure with those electrons localised in the gap. A DX centre isn't ruled out.", "By this method an electron also traps itself in the perfect crystal, by 0.54 eV, so no more than the rest of its depth binds it to the defect.", "F₂ and O₂ are taken as no richer than at 1000 K and 1 bar, and all else is at 0 K. With the Fermi level less than 3.10 eV above the valence-band top its energy is below zero, so it would form until it had pushed the Fermi level back."]}, "run_times": {"this_property": ["Our DFT code, r²SCAN single point, 4 runs: from 10 s (20 atoms, 36 k-points) to 51 s (80 atoms, 1 k-point) on 4 vCPUs, summing to 2.5 min.", "Our DFT code, HSE06 single point with band energies (20 atoms, 24 k-points, bands at 4 k-points): 66 s on 16 vCPUs (AMD EPYC).", "Our DFT code, r²SCAN single point with band energies, 2 runs (20 atoms, 90 k-points): 12 s (bands at 4 k-points) and 29 s (bands at 14 k-points) on 4 vCPUs.", "Our DFT code, r²SCAN DFPT Γ-point phonons, permittivity and Born charges with their ground state (20 atoms, 36 k-points, further k-points of its own for the field's response): 56 s on 16 vCPUs (AMD EPYC).", "pydefect, finite-size charge corrections, 15 runs: 2 to 5 s each on 4 vCPUs, summing to 44 s.", "Its runs, timed or not, include those on the perfect crystal, and any on an element, but not those behind its hull of competing phases."]}}